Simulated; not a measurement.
{"formula": "CuPS4", "space_group": "C2/c", "property": "electric field gradients and quadrupole couplings", "method": {"name": "r²SCAN+rVV10", "program": "dft", "known_error": "In our tests on 74 crystals, 83 quadrupole couplings of various elements lay typically 10% from the measured ones, and within 25% four times in five, though small ones can be far off."}, "notes": ["The gradients are for atoms at rest. Vzz is the tensor's principal value of largest size. A coupling is the size of eQVzz/h, for the isotope's tabulated quadrupole moment Q (Stone, IAEA, INDC(NDS)-0833, 2021). A site's number counts its element's sites in the structure's order.", "The remaining notes are on the crystal's structure and ground state.", "r²SCAN+rVV10 puts Cu's and Ag's filled d levels too high, so such a compound's gap is typically 0.6 to 1.1 eV too narrow, and can close."], "caution": "The crystal's structure or ground state is in some doubt; see the notes after the results.", "values": {"sites": {"Cu": {"Vzz_1e21_V_per_m2": -6.93, "asymmetry": 0.17, "Vzz_axis": "at 90° to its shortest bond (to S)", "isotope": "63Cu", "quadrupole_coupling_size_MHz": 36.9, "highest_NQR_line_MHz": 18.5}, "P": {"Vzz_1e21_V_per_m2": -0.74, "asymmetry": 0.38}, "S1": {"Vzz_1e21_V_per_m2": -17.5, "asymmetry": 0.53, "isotope": "33S", "quadrupole_coupling_size_MHz": 29.3, "highest_NQR_line_MHz": 15.3}, "S2": {"Vzz_1e21_V_per_m2": -17.5, "asymmetry": 0.54, "isotope": "33S", "quadrupole_coupling_size_MHz": 29.4, "highest_NQR_line_MHz": 15.4}}}, "structure": {"cell": {"a": 12.118, "b": 8.934, "c": 5.572, "beta": 106.93}, "sites": [["Cu", "4c", 0.25, 0.25, 0], ["P", "4e", 0, 0.7483, 0.25], ["S", "8f", 0.0986, 0.3687, 0.0508], ["S", "8f", 0.1305, 0.1342, 0.6752]], "relaxed_in": "r²SCAN+rVV10", "starting_structure": "a guess, made by putting other elements into another crystal's structure, and relaxing or resizing it with learned potentials"}, "ground_state": {"method": "r²SCAN+rVV10", "program": "dft", "energy_above_hull_meV_per_atom": 51, "magnetic_order": "none"}, "notes_on_the_results": {"notes": ["By Löwdin's projections, Cu's d orbitals hold 9.49 electrons, and dxy + dx²−y² − (dxz + dyz)/2 − dz² is −0.43, with z along the axis of Vzz. These counts move charge from anions to cations, so they compare only between sites with like neighbours, and to about 0.03 electron. A positive imbalance makes Vzz more positive, but uneven p orbitals, which aren't counted, often outweigh it.", "The remaining notes are on the crystal's structure and ground state.", "The crystal's relaxation began in space group P-1 with 12 atoms in the primitive cell, and ended within 0.03 Å of the higher symmetry of space group C2/c.", "Learned potentials relaxed some other structures of this formula and put them higher, and DFT didn't calculate them, so one may still be lower."]}, "run_times": {"this_property": ["r²SCAN+rVV10 single point with electric field gradients (12 atoms, 168 k-points): 20 s on 16 vCPUs (AMD EPYC).", "r²SCAN+rVV10 single point (12 atoms, 168 k-points): 18 s on 16 vCPUs (AMD EPYC).", "Together these used 10 vCPU-minutes."]}}